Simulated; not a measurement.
{"formula": "Ba2LaB18", "space_group": "P4/mmm", "property": "relaxed structure and formation energy", "method": {"name": "r²SCAN", "program": "dft", "known_error": "On alloys and other crystals with few anions or none in our tests, it missed measured formation enthalpies by 0.05 eV per atom and volumes by 1.5% on average. Its competing phases and elements may have used any of our builds. Put on one zero, their energies agreed within 0.13 meV per atom in nine of ten, but about one magnetic run in fifty ended in another state."}, "notes": ["A learned potential took the relaxation's first steps, and DFT finished it. No distortion of lower symmetry was looked for, except any that an order of spins or orbitals brings, so the crystal may be unstable against one.", "The hull is built from a list of measured and predicted phases of these elements, in the same method. Most of those were relaxed by a learned potential and then loosely by DFT, which in a few left the potential's cell as it was.", "The states at the Fermi level are averaged over about 0.1 eV.", "A label such as B1 counts that element's sites, in the structure's order.", "Our list of phases has no other structure of this formula, so none was compared."], "structure": {"cell": {"a": 4.223, "c": 12.684}, "sites": [["Ba", "2g", 0, 0, 0.3332], ["La", "1a", 0, 0, 0], ["B", "2h", 0.5, 0.5, 0.0658], ["B", "2h", 0.5, 0.5, 0.2631], ["B", "2h", 0.5, 0.5, 0.4011], ["B", "4o", 0.2043, 0.5, 0.5], ["B", "8t", 0.2028, 0.5, 0.1634]], "relaxed_in": "r²SCAN", "before_relaxation": {"source": "a guess, made by putting other elements into another crystal's structure, and relaxing or resizing it with learned potentials", "space_group": "P4/mmm", "cell": {"a": 4.239, "c": 12.718}, "sites": [["Ba", "2g", 0, 0, 0.3349], ["La", "1a", 0, 0, 0], ["B", "2h", 0.5, 0.5, 0.0661], ["B", "2h", 0.5, 0.5, 0.2626], ["B", "2h", 0.5, 0.5, 0.4011], ["B", "4o", 0.205, 0.5, 0.5], ["B", "8t", 0.2045, 0.5, 0.1634]]}}, "values": {"formation_energy_eV_per_atom": -0.55, "energy_above_hull_meV_per_atom": 0, "cohesive_energy_eV_per_atom": 6.24, "band_gap_eV": 0.0, "states_at_fermi_level_per_eV_per_atom": 0.06, "unenhanced_sommerfeld_coefficient_mJ_per_K2_per_mol_of_atoms": 0.14, "density_g_per_cm3": 4.47, "volume_Å3_per_atom": 10.77, "magnetic_order": "none", "dimensions_of_bonding": 3, "is_polar": false, "nearest_neighbours_Å": {"B–B": 1.67, "La–B": 3.08, "Ba–B": 3.11}, "neighbours": {"Ba": "24 B (12 at 3.11, 4 at 3.12 and 8 at 3.13 Å)", "La": "24 B (16 at 3.08 and 8 at 3.10 Å)", "B1": "5 B (1 at 1.67 and 4 at 1.76 Å) and 4 La at 3.10 Å", "B2, B3 and B4": "5 B at 1.73 to 1.78 Å and 4 Ba at 3.11 to 3.12 Å", "B5": "5 B at 1.71 to 1.78 Å, 2 La at 3.08 Å and 2 Ba at 3.13 Å"}, "lowest_mixture_of_other_formulas": [{"formula": "Ba3LaB24", "space_group": "P4/mmm", "share_of_atoms": 0.667, "formation_energy_eV_per_atom": -0.538, "structure_is_by_analogy": true}, {"formula": "BaLaB12", "space_group": "P4/mmm", "share_of_atoms": 0.333, "formation_energy_eV_per_atom": -0.571, "structure_is_from": "the Materials Project"}], "energy_above_that_mixture_meV_per_atom": 0}, "notes_on_the_results": {"notes": ["The formation energy is relative to bcc Ba, double hcp La and α-rhombohedral B.", "The relaxed crystal is itself among the listed phases, one built by analogy with a form of Ba₂SrB₁₈.", "No moments survive from a start with parallel spins."]}, "run_times": {"relaxation_and_ground_state": ["The learned potential PET-MAD, first guess at the structure, which DFT may not use (21 atoms): 14 s on 4 vCPUs (AMD EPYC).", "r²SCAN single point, 3 runs (21 atoms): from 8 s (144 k-points, light settings) to 13 s (144 k-points, spin-polarised, light settings) on 4 vCPUs (AMD EPYC), summing to 31 s.", "r²SCAN single point (21 atoms, 392 k-points): 9 s on 16 vCPUs (AMD EPYC).", "r²SCAN relaxation (21 atoms, 243 k-points, 6 steps): 10 s on 16 vCPUs (AMD EPYC).", "r²SCAN single point with band energies (21 atoms, 243 k-points, bands at 121 k-points): 10 s on 16 vCPUs (AMD EPYC).", "Together these used 11 vCPU-minutes."]}}